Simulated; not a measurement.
{"formula": "K2ReI2Cl4", "space_group": "I4/mmm", "property": "band gap", "method": {"name": "HSE06, without phonons or spin–orbit coupling", "program": "dft", "known_error": "In our one test on a magnet of a 4d or 5d metal HSE06's gap was about 2 eV wider than the measured one, and in 44 magnetic insulators of 3d metals it missed by 0.7 eV on average."}, "notes": ["Whether the gap is direct is judged in the zone of the magnetic cell, which is twice as large as the crystal's primitive cell and folds its bands.", "Excitations within a partly filled d shell can absorb light far below this gap.", "Spin–orbit coupling, which is left out, may change this gap.", "The remaining notes are on the crystal's structure and ground state.", "The magnetic orders were compared without spin–orbit coupling, which is strong on Re, and can change which is lowest.", "r²SCAN+rVV10 can choose the wrong magnetic order, or give one to a crystal that really has none."], "values": {"band_gap_eV": 2.83, "gap_type": "indirect", "least_direct_gap_eV": 2.95, "band_gap_with_spin_orbit_eV": null}, "structure": {"cell": {"a": 7.217, "c": 10.56}, "sites": [["K", "4d", 0, 0.5, 0.25], ["Re", "2a", 0, 0, 0], ["I", "4e", 0, 0, 0.2587], ["Cl", "8h", 0.2311, 0.2311, 0]], "relaxed_in": "r²SCAN+rVV10", "starting_structure": "a calculated one from the Alexandria database"}, "ground_state": {"method": "r²SCAN+rVV10", "program": "dft", "energy_above_hull_meV_per_atom": 30, "band_gap_eV": 1.77, "band_gap_with_spin_orbit_eV": 1.54, "magnetic_order": "antiferromagnetic"}, "notes_on_the_results": {"notes": ["HSE06 with spin–orbit coupling isn't set up here for magnets. The change that the coupling makes in r²SCAN+rVV10 would leave a gap of 2.60 eV, but what it does to this partly filled shell there needn't hold in HSE06."]}, "run_times": {"this_property": ["HSE06 single point with band energies (18 atoms, 18 k-points, bands at 5 k-points, spin-polarised): 64 s on 16 vCPUs (Intel Xeon)."]}}